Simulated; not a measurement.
{"formula": "Zr4ZnGa3", "space_group": "Pmm2", "property": "relaxed structure and formation energy", "method": {"name": "r²SCAN", "program": "dft", "known_error": "On alloys and other crystals with few anions or none in our tests, it missed measured formation enthalpies by 0.05 eV per atom and volumes by 1.5% on average. Its competing phases and elements may have used any of our builds. Put on one zero, their energies agreed within 0.13 meV per atom in nine of ten, but about one magnetic run in fifty ended in another state."}, "notes": ["A learned potential took the relaxation's first steps, and DFT finished it. No distortion of lower symmetry was looked for, except any that an order of spins or orbitals brings, so the crystal may be unstable against one.", "The hull is built from a list of measured and predicted phases of these elements, in the same method. Most of those were relaxed by a learned potential and then loosely by DFT, which in a few left the potential's cell as it was.", "In our tests the cohesive energies of 22 transition metals missed by 0.4 eV per atom on average, and a compound carries its elements' errors in proportion.", "The states at the Fermi level are averaged over about 0.1 eV.", "A label such as Zr1 counts that element's sites, in the structure's order.", "The formation energy is relative to ω-Zr (lower in r²SCAN than its usual form), hcp Zn and α-Ga.", "Our list of phases has no other structure of this formula, so none was compared."], "structure": {"cell": {"a": 3.81, "b": 3.937, "c": 10.251}, "sites": [["Zr", "1a", 0, 0, 0], ["Zr", "1b", 0, 0.5, 0.4998], ["Zr", "1c", 0.5, 0, 0.2872], ["Zr", "1d", 0.5, 0.5, 0.7875], ["Zn", "1a", 0, 0, 0.7226], ["Ga", "1b", 0, 0.5, 0.224], ["Ga", "1c", 0.5, 0, 0.5643], ["Ga", "1d", 0.5, 0.5, 0.0636]], "relaxed_in": "r²SCAN", "before_relaxation": {"source": "a calculated one from the Alexandria database", "space_group": "Pmm2", "cell": {"a": 3.835, "b": 3.944, "c": 10.314}, "sites": [["Zr", "1a", 0, 0, 0], ["Zr", "1b", 0, 0.5, 0.4994], ["Zr", "1c", 0.5, 0, 0.2882], ["Zr", "1d", 0.5, 0.5, 0.7894], ["Zn", "1a", 0, 0, 0.7241], ["Ga", "1b", 0, 0.5, 0.2254], ["Ga", "1c", 0.5, 0, 0.5636], ["Ga", "1d", 0.5, 0.5, 0.0636]]}}, "values": {"formation_energy_eV_per_atom": -0.598, "energy_above_hull_meV_per_atom": 28, "cohesive_energy_eV_per_atom": 4.69, "band_gap_eV": 0.0, "states_at_fermi_level_per_eV_per_atom": 0.64, "unenhanced_sommerfeld_coefficient_mJ_per_K2_per_mol_of_atoms": 1.51, "density_g_per_cm3": 6.91, "volume_Å3_per_atom": 19.22, "magnetic_order": "none", "dimensions_of_bonding": 3, "is_polar": true, "nearest_neighbours_Å": {"Zn–Ga": 2.5, "Ga–Ga": 2.52, "Zr–Ga": 2.81, "Zr–Zn": 2.82}, "neighbours": {"Zr1": "6 Ga (4 at 2.82 and 2 at 3.02 Å), 1 Zn at 2.84 Å and 6 Zr (4 at 3.50 and 2 at 3.51 Å)", "Zr2": "5 Ga (4 at 2.82 and 1 at 2.83 Å), 2 Zn at 3.01 Å and 6 Zr (4 at 3.50 and 2 at 3.51 Å)", "Zr3": "7 Ga (4 at 2.81, 1 at 2.84 and 2 at 3.02 Å) and 6 Zr (4 at 3.50 and 2 at 3.51 Å)", "Zr4": "4 Zn at 2.82 Å, 3 Ga (1 at 2.83 and 2 at 3.02 Å) and 6 Zr (4 at 3.50 and 2 at 3.51 Å)", "Zn": "2 Ga at 2.50 Å (99° apart) and 7 Zr (4 at 2.82, 1 at 2.84 and 2 at 3.01 Å)", "Ga1 and Ga3": "2 Ga at 2.52 Å (98° apart) and 7 Zr at 2.81 to 3.02 Å", "Ga2": "2 Zn at 2.50 Å (99° apart) and 7 Zr (4 at 2.82, 1 at 2.84 and 2 at 3.02 Å)"}, "shortest_distances_of_other_pairs_Å": {"Zn–Zn": 3.81}, "lowest_mixture_of_other_formulas": [{"formula": "ZrGa", "space_group": "I4_1/amd", "share_of_atoms": 0.5, "formation_energy_eV_per_atom": -0.724, "structure_is_from": "the Materials Project"}, {"formula": "Zr3Ga2", "space_group": "P4/mbm", "share_of_atoms": 0.312, "formation_energy_eV_per_atom": -0.619, "structure_is_from": "the Materials Project"}, {"formula": "ZrZn2", "space_group": "Fd-3m", "share_of_atoms": 0.188, "formation_energy_eV_per_atom": -0.374, "structure_is_from": "the Materials Project"}], "energy_above_that_mixture_meV_per_atom": 28}, "notes_on_the_results": {"notes": ["The relaxed crystal is itself among the listed phases, one from Alexandria.", "No lower state came from starting with parallel or opposed spins."]}, "run_times": {"relaxation_and_ground_state": ["The learned potential PET-MAD, first guess at the structure, which DFT may not use (8 atoms): 14 s on 4 vCPUs (AMD EPYC).", "r²SCAN single point, 9 runs (8 atoms): from 14 s (200 k-points, light settings) to 30 s (616 k-points) on 4 vCPUs (AMD EPYC), summing to 3.5 min.", "r²SCAN single point, 2 runs (16 atoms, 100 k-points, spin-polarised, light settings): 22 to 41 s each on 16 vCPUs (AMD EPYC).", "r²SCAN relaxation, 2 runs (8 atoms): 12 s (240 k-points, 6 steps) and 17 s (616 k-points, 4 steps) on 16 vCPUs (AMD EPYC).", "r²SCAN single point with band energies (8 atoms, 288 k-points, bands at 272 k-points): 12 s on 16 vCPUs (AMD EPYC).", "Together these used 43 vCPU-minutes."]}}